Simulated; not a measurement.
{"formula": "NiZnSb", "space_group": "F-43m", "property": "dilute substitutional solute", "of": {"solute": "Al"}, "method": {"name": "r²SCAN supercell, relaxed in a fixed cell and corrected for its strain", "program": "dft", "known_error": "In pure non-magnetic metals, plain r²SCAN missed 22 measured heats of solution by 0.13 eV on average and up to 0.5, 32 changes of volume by 0.6 Å³ and up to 3.8, with transition metals' the worst, and 18 bindings with a vacancy by 0.07 eV and up to 0.2, and all three heats at saturation were 0.3 to 0.7 eV too high; no compound was checked."}, "notes": ["One atom of Al took the place of one of Zn or Sb or Ni in a supercell of 48 atoms that repeats every 10.2 Å, and the atoms were relaxed in the fixed cell. Each of three unlike sites was calculated.", "The values leave out spin–orbit coupling."], "values": {"replaces": "Zn", "heat_of_solution_from_its_element_eV": -0.77, "chemical_potential_of_the_replaced_atom_for_that_heat_from_its_element_eV": -0.22, "heat_of_solution_at_saturation_eV": 0.11, "change_of_volume_Å3_per_solute_atom": 0.2}, "structure": {"cell": {"a": 5.882}, "sites": [["Ni", "4a", 0, 0, 0], ["Zn", "4c", 0.25, 0.25, 0.25], ["Sb", "4d", 0.75, 0.75, 0.75]], "relaxed_in": "r²SCAN", "starting_structure": "a calculated one from the Materials Project"}, "ground_state": {"method": "r²SCAN", "program": "dft", "energy_above_hull_meV_per_atom": 0, "magnetic_order": "none"}, "notes_on_the_results": {"notes": ["Its heat of solution on Zn is −0.77 eV, counted from fcc Al (space group Fm-3m), so dissolving it gives off heat. That is for the growth of the host that favours the solute most, with a chemical potential, counted from the element at 0 K, of −0.22 eV for Zn, in equilibrium with solid NiSb from the Materials Project. The heat would be −0.05 eV on Sb and 0.59 eV on Ni, in the growth that favours each. So those differences needn't be site preferences. The Al prefers the site of Zn to that of Sb by 0.72 eV where the host is grown poorest in Zn, the site of Zn to that of Sb by 0.66 eV where it is poorest in Sb, and the site of Zn to that of Sb by 0.73 eV where it is poorest in Ni. At saturation the heat on Zn is 0.11 eV, with chemical potentials, counted from the elements at 0 K, of −0.88 eV for Al and −0.22 eV for Zn, in equilibrium with solid NiSb from the Materials Project, solid ZnSb₂ (structure by analogy) and solid NiAl from the Materials Project. That heat depends on how stable solid ZnSb₂ really is, for which only a predicted structure was used. The higher the heat at saturation, the less dissolves.", "With the Al on Zn, relaxing moves the nearest atoms: 4 Ni by 0.05 Å inwards; 6 Sb by 0.02 Å outwards. The Al stays on the site, and as nearest neighbours has 4 Ni at 2.50 Å and 6 Sb at 2.96 Å. By the cell's stress and the host's bulk modulus, each atom of Al would hardly change the crystal's volume, by 0.2 Å³. This state has no moments, and no run started with one on the solute.", "On Sb the Al would change the volume by −6.0 Å³, and has 4 Ni at 2.52 Å and 6 Zn at 2.83 Å. On Ni it would change the volume by +13.5 Å³, and has 4 Sb at 2.66 Å and 4 Zn at 2.75 Å.", "No site between the atoms was calculated. Each cell was relaxed again after the Al had been pushed 0.3 Å off its place, so that no symmetry could hold it. That gained no more than 0.02 eV. A lower form may still have been missed. Zero-point motion and the entropy of vibrations are left out."]}, "run_times": {"this_property": ["Choice of a supercell: 2 s on 16 vCPUs (Intel Xeon).", "r²SCAN single point, 3 runs (3 atoms, 3,456 k-points): 9 to 10 s each on 4 vCPUs (AMD EPYC), summing to 28 s.", "r²SCAN single point, 6 runs (48 atoms): from 24 s (3×3×3 k-mesh, spin-polarised) to 44 s (6×6×6 k-mesh) on 16 vCPUs (AMD EPYC), summing to 3.4 min.", "r²SCAN relaxation in a fixed cell, 9 runs (48 atoms, 3×3×3 k-mesh): from 13 s (4 steps) to 81 s (5 steps) on 16 vCPUs (AMD EPYC), summing to 5.0 min.", "Together these used 2.3 vCPU-hours.", "Its runs, timed or not, include those on the perfect crystal, but not any shared ones behind its elements' energies and its competing phases."]}}